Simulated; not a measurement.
{"formula": "CsNpVCl6", "space_group": "P312", "property": "refractive index and optical absorption", "method": {"name": "r²SCAN+U+rVV10 by independent particles, moved to HSE06's gap, without excitons, local fields, phonons or spin–orbit coupling", "program": "dft", "known_error": "We have no test on magnets, and in our tests on 54 other crystals with direct gaps over 1.2 eV, it missed the refractive index measured below the gap by 3% on average."}, "notes": ["Spin–orbit coupling, which is left out, splits a partly filled f shell, and may change the gap and this spectrum markedly.", "The onsets share the error of HSE06's gap. We have no test on such magnets, and in our tests on four magnetic dioxides of actinides HSE06 missed the measured gap by 0.3 eV on average.", "The remaining notes are on the crystal's structure and ground state.", "A partly filled 5f shell has several states in r²SCAN, and a calculation can end in one that is up to 0.1 eV per atom above the lowest, with another gap and another ranking of the magnetic orders.", "The ground state's moments on neptunium are the spins alone, without the orbital moments that spin–orbit coupling brings. The real moments on neptunium, and their order, may be quite different, or they may vanish.", "r²SCAN puts the filled 5f levels of neptunium too high and the empty ones too low, so the real gap may be much wider than r²SCAN's, as it was by 1.5 to 2 eV in our tests of three dioxides.", "With spin–orbit coupling a gap in r²SCAN+U+rVV10 is usually too narrow, so it needn't be nearer the real one than the gap without.", "r²SCAN+U+rVV10 can choose the wrong magnetic order, or give one to a crystal that really has none."], "caution": "Some of these results are doubtful; see the notes after them.", "structure": {"cell": {"a": 6.748, "c": 7.767}, "sites": [["Cs", "1a", 0, 0, 0], ["Np", "1d", "1/3", "2/3", 0.5], ["V", "1f", "2/3", "1/3", 0.5], ["Cl", "6l", 0.3755, 0.0271, 0.3086]], "relaxed_in": "r²SCAN+U+rVV10 (U = 1 eV on V)", "starting_structure": "a calculated one from the Alexandria database"}, "values": {"refractive_index_at_long_wavelengths": 1.64, "electronic_permittivity": 2.7, "refractive_index_at_589_nm": 1.67, "refractive_index_at_589_nm_by_polarisation": {"across c": 1.68, "along c": 1.64}, "birefringence_at_long_wavelengths": 0.039, "birefringence_at_589_nm": 0.046, "abbe_number": 40, "onset_of_direct_absorption_at_1_per_μm_eV": 4.48, "onset_above_band_gap_eV": 0.7, "onset_of_direct_absorption_at_10_per_μm_eV": 5.07, "direct_absorption_at_589_nm_per_μm": 0, "efficiency_of_an_ideal_solar_cell_0.5_μm_thick_by_direct_absorption_percent": 0.0}, "ground_state": {"method": "r²SCAN+U+rVV10", "program": "dft", "energy_above_hull_meV_per_atom": 100, "magnetic_order": "antiferromagnetic"}, "notes_on_the_results": {"notes": ["Every transition is moved up by 1.90 eV, which makes the least direct gap 3.81 eV, as in HSE06. The band gap in HSE06 is 3.78 eV, and without phonons nothing is absorbed between the two.", "The transition across r²SCAN+U+rVV10's least direct gap is forbidden or nearly so: its Kane energy 2|p|²/m is under 0.01 eV. No transition at that point up to 3.0 eV higher has a mean Kane energy of 1 eV.", "Direct absorption that is under 1 per μm, but can still matter in a thick piece, begins at the least direct gap of 3.81 eV.", "Some polarisation reaches 1 per μm at 3.96 eV, but from 4.01 to 4.46 eV none does, and only at 5.06 eV do they all. By axis, it is first reached at 4.48 eV across c and 4.99 eV along c. In between, the strongest absorption falls back to 0.02 per μm, at 4.30 eV.", "Up to 11 eV, the mean ε₂, smoothed by 0.1 eV, has peaks of 1.3 at 5.2 eV, 0.33 at 6.3 eV and 3.4 at 9.5 eV.", "In a magnet one shift for all transitions is crude, and those within an ion's own shell, which colour many such crystals, are missing. Its magnetic order, with its orbitals, has less symmetry than the given structure, and so adds to any difference between polarisations. Domains, or warmth, would average that part out. With Np, spin–orbit coupling could lower the edge by anything from almost nothing to about 1.2 eV, and no value from this spectrum is corrected for that. If p, d or f levels of Np form a band edge, spin–orbit coupling mixes them, which can brighten a weak or forbidden transition, though not one that parity forbids, and can shrink the spread between polarisations. r²SCAN+U+rVV10 misplaces the f levels of Np, so the transitions from or to them are unreliable.", "The order of its spins splits polarisations that the given structure makes alike, so the spread of the onsets is unsure, and the birefringence may owe something to that order.", "A weaker band lies below the main absorption, and the onset at 1 per μm may be either's.", "The remaining notes are on the crystal's structure and ground state.", "In its magnetic order, a distortion strains the crystal by up to 1.6% and shifts atoms by up to 0.09 Å, which is averaged out in the structure that is given."]}, "run_times": {"this_property": ["HSE06 single point with band energies (18 atoms, 12 k-points, bands at 3 k-points, spin-polarised): 15 min on 16 vCPUs (Intel Xeon).", "HSE06 single point with band energies (18 atoms, 12 k-points, bands at 3 k-points, spin-polarised): 5.4 min on 32 vCPUs (Intel Xeon).", "PBEsol+U single point, 2 runs (18 atoms, 9 k-points, spin-polarised): 72 s to 6.3 min each on 4 vCPUs (Intel Xeon).", "PBEsol+U search for the lowest filling of the orbitals (18 atoms, 9 k-points, spin-polarised, light settings): 72 s on 4 vCPUs (Intel Xeon).", "r²SCAN+U+rVV10 single point with independent-particle optics, 2 runs (18 atoms, 72 k-points, spin-polarised): 3.1 min (1 k-point for the optics, 70 empty bands) and 44 min (139 empty bands, k·p interpolation between the k-points) on 16 vCPUs (Intel Xeon).", "Together these used 20 vCPU-hours."]}}